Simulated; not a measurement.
{"formula": "CsPaO3", "space_group": "Pm-3m", "property": "refractive index and optical absorption", "method": {"name": "r²SCAN by independent particles, moved to HSE06's gap, without excitons, local fields, phonons or spin–orbit coupling", "program": "dft", "known_error": "In our tests on 54 crystals with direct gaps over 1.2 eV, it missed the refractive index measured below the gap by 3% on average, while Abbe numbers were about a quarter too high, and absorption near the edge was often only half the measured."}, "notes": ["If p, d or f levels of Pa form a band edge, spin–orbit coupling mixes them, which can brighten a weak or forbidden transition, though not one that parity forbids. r²SCAN misplaces the f levels of Pa, so the transitions from or to them are unreliable.", "The onsets share the error of HSE06's gap. In our three tests on gaps that end in an empty f level, HSE06 without spin–orbit coupling lay 0 to 1.1 eV above the measured optical gap.", "The remaining notes are on the crystal's structure and ground state.", "Few compounds of Pa have been made, so a missing competing phase is likelier than usual.", "Where empty 5f levels set the gap, that in r²SCAN can be far narrower than a hybrid functional's, and we haven't tested it against measurement.", "With spin–orbit coupling a gap in r²SCAN is usually too narrow, so it needn't be nearer the real one than the gap without."], "caution": "Some of these results are doubtful; see the notes after them.", "structure": {"cell": {"a": 4.43}, "sites": [["Cs", "1a", 0, 0, 0], ["Pa", "1b", 0.5, 0.5, 0.5], ["O", "3c", 0, 0.5, 0.5]], "relaxed_in": "r²SCAN", "starting_structure": "a calculated one from the Materials Project"}, "values": {"refractive_index_at_long_wavelengths": 2.02, "electronic_permittivity": 4.07, "refractive_index_at_589_nm": 2.06, "abbe_number": 35, "onset_of_direct_absorption_at_1_per_μm_eV": 5.38, "onset_above_band_gap_eV": 0.6, "onset_of_direct_absorption_at_10_per_μm_eV": 5.48, "direct_absorption_at_589_nm_per_μm": 0, "efficiency_of_an_ideal_solar_cell_0.5_μm_thick_by_direct_absorption_percent": 0.0}, "ground_state": {"method": "r²SCAN", "program": "dft", "energy_above_hull_meV_per_atom": 5, "magnetic_order": "none"}, "notes_on_the_results": {"notes": ["Every transition is moved up by 1.60 eV, which makes the least direct gap 4.92 eV, as in HSE06. The band gap in HSE06 is 4.78 eV, and without phonons nothing is absorbed between the two.", "The transition across r²SCAN's least direct gap, at Γ, is forbidden or nearly so: its Kane energy 2|p|²/m is under 0.01 eV. The first transition at that point whose mean Kane energy is 1 eV or more lies 1.72 eV higher.", "Direct absorption that is under 1 per μm, but can still matter in a thick piece, begins at the least direct gap of 4.92 eV.", "Up to 12 eV, the mean ε₂, smoothed by 0.1 eV, has peaks of 4.9 at 5.9 eV, 5.8 at 7.7 eV, 4.6 at 8.8 eV and 4.1 at 10.4 eV.", "Spin–orbit coupling, which is left out, narrows the least direct gap by 0.45 eV, and may move the onsets by as much.", "The remaining notes are on the crystal's structure and ground state.", "The crystal lies 5 meV per atom above another structure of this formula, one from our own calculations in space group Fd-3m."]}, "run_times": {"this_property": ["HSE06 single point with band energies (5 atoms, 54 k-points, bands at 2 k-points): 13 s on 16 vCPUs (AMD EPYC).", "r²SCAN single point with independent-particle optics (5 atoms, 256 k-points, 51 bands, k·p interpolation between the k-points): 57 s on 4 vCPUs (Intel Xeon Platinum 8259CL).", "r²SCAN single point with independent-particle optics (5 atoms, 256 k-points, 1 k-point for the optics, 22 empty bands): 4 s on 4 vCPUs (AMD EPYC 9R45).", "Together these used 7.5 vCPU-minutes."]}}